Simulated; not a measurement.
{"formula": "YPd2In", "space_group": "Fm-3m", "property": "surface energy and work function", "of": {"face": "(1 0 0)", "termination": "half a plane of Pd, with YIn at 1.69 Å beneath it as cut"}, "method": {"name": "r²SCAN on a slab", "program": "dft", "known_error": "In our r²SCAN tests, work functions were 0.2 eV too low on average and up to 0.7 (37 faces of 16 crystals), and five elements' mean surface energies within 21% of measurement; compounds' are untested."}, "notes": ["The surface stress is rough: in our test on one face of a metal, it went from 0.8 to 1.9 N/m with the mesh and the thickness.", "The cut leaves half of one plane on each side, and a face that ends in a whole plane can have very different values.", "The cut breaks 17.6 Pd–In (2.92 Å), 17.6 Pd–Pd (3.38 Å), 17.6 Y–Pd (2.92 Å) and 8.8 Y–In (3.38 Å) bonds per nm², for the two new faces together.", "The slab is bare and stoichiometric. A learned potential (PET-OMat) chose its cut and starting positions, from which r²SCAN relaxed it. A reconstruction may have been missed, and no other thickness was tried.", "The remaining notes are on the crystal's structure and ground state.", "A real form can lie above another if it is made at high pressure or temperature. DFT can also misrank two forms, as r²SCAN puts rutile above anatase, and hcp Co above bcc."], "values": {"surface_energy_J_per_m2": 1.35, "work_function_eV": 4.09, "tensile_surface_stress_averaged_over_directions_N_per_m": 0.9, "outer_atoms_move_out_from_slab_middle_A": {"Pd": -0.32}}, "structure": {"cell": {"a": 6.751}, "sites": [["Y", "4a", 0, 0, 0], ["Pd", "8c", 0.25, 0.25, 0.25], ["In", "4b", 0.5, 0.5, 0.5]], "relaxed_in": "r²SCAN", "starting_structure": "a calculated one from the Materials Project", "slab": {"atoms": 40, "thickness_A": 16.9, "surface_cell": {"a": 4.77, "b": 9.55, "gamma": 90.0}}}, "ground_state": {"method": "r²SCAN", "program": "dft", "energy_above_hull_meV_per_atom": 10, "magnetic_order": "none"}, "notes_on_the_results": {"notes": ["Another cut of this face gives 1.4 J/m², as the mean of its two sides.", "The remaining notes are on the crystal's structure and ground state.", "The crystal lies 10 meV per atom above another structure of this formula, one built by analogy in space group P6_3/mmc."]}, "run_times": {"this_property": ["The learned potential PET-OMat, first guess at the structure, which DFT may not use (4 atoms): 8 s on 4 vCPUs (AMD EPYC).", "The learned potential PET-OMat, screening and relaxations of candidate slabs, 3 runs (at most 112 atoms): from 38 s (1 face) to 86 s (8 faces) on 16 vCPUs (AMD EPYC), summing to 2.8 min.", "r²SCAN relaxation in a fixed cell, 5 runs (cell with vacuum): from 29 s (16 atoms, 64 k-points, 4 steps) to 97 s (40 atoms, 32 k-points, 5 steps) on 16 vCPUs (Intel Xeon), summing to 4.0 min.", "r²SCAN single point, 7 runs: from 15 s (16 atoms, 144 k-points, cell with vacuum) to 68 s (40 atoms, 72 k-points, cell with vacuum) on 16 vCPUs, summing to 4.8 min.", "r²SCAN single point, 3 runs (4 atoms): from 38 s (2,448 k-points) to 69 s (2,688 k-points) on 4 vCPUs (Intel Xeon), summing to 2.5 min.", "Together these used 3.3 vCPU-hours.", "These runs were for 5 cuts of its faces together."]}}